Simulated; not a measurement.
{"formula": "Y2RuRh", "space_group": "P4/mmm", "property": "optical response and colour of a metal", "method": {"name": "r²SCAN", "program": "dft", "known_error": "In our tests on 21 metals, its reflectance near 633 nm missed the measured one by 4 percentage points in the median, but by 19 to 28 in copper, TiN and AuAl₂, and in an earlier test by 38 in VN."}, "notes": ["The spectrum is that of independent particles, without local fields or spin–orbit coupling. The free electrons' damping isn't calculated, but taken as 0.1 eV. The transitions between bands are smeared by 0.1 eV, and their lifetimes, which would smooth peaks and dips, are left out.", "A reflectance is a flat surface's at normal incidence, and the colour is that of its mirror reflection in daylight. They and ε are means over polarisations. The film is free-standing and has that mean ε, and the sunlight is AM1.5G. The sphere is far smaller than the wavelength, and a value for a range is a mean over photon energy. The dip is the lowest clear local minimum from 390 to 750 nm, and its place is only rough.", "The lowest plasmon is taken as the first energy at which ε₁ rises through zero with an ε₂ under 2, or under 5 if that zero is sharp. The strongest peak of energy loss can lie far higher. Over 8 eV ε₁ often grazes zero, so the plasmon can be many eV wide, and another zero could have counted. Its energy hasn't been tested against measurement."], "structure": {"cell": {"a": 4.804, "c": 3.411}, "sites": [["Y", "2e", 0, 0.5, 0.5], ["Ru", "1a", 0, 0, 0], ["Rh", "1c", 0.5, 0.5, 0]], "relaxed_in": "r²SCAN", "starting_structure": "a calculated one from the Open Quantum Materials Database"}, "values": {"unscreened_plasma_energy_of_free_electrons_eV": 5.76, "least_unscreened_plasma_energy_over_polarisations_eV": 5.65, "polarisation_of_plasmon_and_onset": "none, as they are those of the mean ε", "lowest_plasmon_eV": 11.46, "interband_onset_eV": null, "reflectance_percent": {"450 nm": 37, "550 nm": 44, "633 nm": 47, "650 nm": 49}, "permittivity_at_633_nm": {"ε1": -1.8, "ε2": 11}, "dip_in_reflectance": {"wavelength_nm": 420, "reflectance_percent": 35}, "interband_ε2": {"0.5 eV": 45, "0.75 eV": 36, "1 eV": 26, "1.25 eV": 16, "1.5 eV": 13, "2 eV": 10, "3 eV": 9.1, "5 eV": 10}, "plasmonic_quality_−ε1/ε2_at_633_nm": 0.17, "colour_CIELAB": {"L*": 72, "a*": -1, "b*": 8, "C*": 8}, "sunlight_absorbed_by_an_opaque_piece_percent": 41, "daylight_through_a_10_nm_film_percent": 38, "width_of_hyperbolic_range_eV": 0.0, "absorption_of_a_small_sphere_in_water_um2_per_um3": {"400 to 700 nm": 21, "700 to 1350 nm": 7.0}, "mean_interband_ε2_from_800_to_2500_nm": 26}, "ground_state": {"method": "r²SCAN", "program": "dft", "energy_above_hull_meV_per_atom": 6, "magnetic_order": "none"}, "notes_on_the_results": {"notes": ["The free electrons' plasma energy is 5.76 eV (5.8 across c and 5.6 along c). The mean ε₁ first rises through zero at 2.30 eV, but with an ε₂ of 11 that is too damped to count as a plasmon. The lowest zero that is sharp, or has little loss, is the plasmon at 11.46 eV.", "Up to 8 eV, the mean ε₂ of the transitions between bands has a local peak of 14 at 3.8 eV. It is already over 1 at 0.3 eV, the lowest energy that is looked at, so no onset is given. A clear window, in which it stays under 1 just above the plasmon, is looked for only where the plasmon lies under 5 eV.", "At 633 nm, depending on the polarisation, it reflects 47% across c and 49% along c, a contrast of 2 points.", "Between 0.5 and 5 eV, a small sphere of it in water absorbs with its most prominent peak at 2.68 eV, where its cross-section for each volume is 24 μm² per μm³ and ε is 1.3 + 9.6i for the polarisation that absorbs most. By 5 eV that cross-section has risen further, to 51. The sphere's plasmon needs ε₁ near −3.5 and a small ε₂.", "From 2.11 eV to 2.51 eV, ε₁ is negative for one polarisation and positive for another, and that is the widest of several such stretches. But to count as hyperbolic it has to be larger in size than ε₂ in both, and no such range is 0.05 eV wide. Within that stretch it comes nearest at 2.42 eV, where ε is 0.95 + 11i across c and −0.94 + 10i along c."]}, "run_times": {"this_property": ["r²SCAN single point with independent-particle optics (4 atoms, 784 k-points, 392-point k-mesh for the optics, 72 bands, k·p interpolation between the k-points): 49 s on 4 vCPUs (Intel Xeon)."]}}